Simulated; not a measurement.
{"formula": "Ag6InBi", "space_group": "Pmm2", "property": "electric field gradients and quadrupole couplings", "method": {"name": "r²SCAN", "program": "dft", "known_error": "In our tests on 74 crystals, 83 quadrupole couplings of various elements lay typically 10% from the measured ones, and within 25% four times in five, though small ones can be far off."}, "notes": ["The gradients are for atoms at rest. Vzz is the tensor's principal value of largest size. A coupling is the size of eQVzz/h, for the isotope's tabulated quadrupole moment Q (Stone, IAEA, INDC(NDS)-0833, 2021, and for Bi arXiv:2503.19488). A site's number counts its element's sites in the structure's order. The gradients are calculated with harder PAW data than usual, which can change the gradients at elements other than Bi by about a tenth.", "Spin–orbit coupling is left out, which can move the gradients at and beside In and Bi. In our tests it moved some heavy elements' by next to nothing, and Bi's in Bi₂Se₃ by over half."], "caution": "Some of these results are doubtful; see the notes after them.", "structure": {"cell": {"a": 4.821, "b": 6.184, "c": 5.223}, "sites": [["Ag", "1a", 0, 0, 0], ["Ag", "1d", 0.5, 0.5, 0.3688], ["Ag", "2g", 0, 0.2639, 0.541], ["Ag", "2h", 0.5, 0.2626, 0.8649], ["In", "1b", 0, 0.5, 0.0366], ["Bi", "1c", 0.5, 0, 0.3691]], "relaxed_in": "r²SCAN", "starting_structure": "a calculated one, made by putting other elements into a structure from the Materials Project or the Crystallography Open Database and relaxing it with the learned potential PET-OMat"}, "values": {"sites": {"Ag1": {"Vzz_1e21_V_per_m2": -1.31, "asymmetry": 0.33}, "Ag2": {"Vzz_1e21_V_per_m2": 1.32, "asymmetry": 0.8}, "Ag3": {"Vzz_1e21_V_per_m2": 2.15, "asymmetry": 0.64}, "Ag4": {"Vzz_1e21_V_per_m2": -1.7, "asymmetry": 0.57}, "In": {"Vzz_1e21_V_per_m2": 1.38, "asymmetry": 0.04, "isotope": "115In", "quadrupole_coupling_size_MHz": 25.7, "highest_NQR_line_MHz": 4.29}, "Bi": {"Vzz_1e21_V_per_m2": -10.9, "asymmetry": 0.26, "Vzz_axis": "along a", "isotope": "209Bi", "quadrupole_coupling_size_MHz": 111, "highest_NQR_line_MHz": 18.4}}}, "ground_state": {"method": "r²SCAN", "program": "dft", "energy_above_hull_meV_per_atom": 47, "magnetic_order": "none"}, "notes_on_the_results": {"notes": ["At Bi, a coarser mesh of k-points changes the gradient by 5%.", "By Löwdin's projections, Bi's p orbital along the axis of Vzz holds 1.29 electrons, and the two across it 1.24 each on average. These counts move charge from anions to cations, so they compare only between sites with like neighbours, and to about 0.03 electron. In our tests an imbalance of under 0.2 electron followed the gradient poorly.", "At Ag1, Ag2, Ag3, Ag4 and In, a coarser mesh of k-points may change the gradient by up to a quarter, or by 0.04 × 10²¹ V/m² where it is small."]}, "run_times": {"this_property": ["r²SCAN single point with electric field gradients, 2 runs (8 atoms, 800 eV cutoff): 31 s (1,260 k-points) and 2.2 min (2,548 k-points) on 16 vCPUs.", "r²SCAN single point (8 atoms, 560 k-points): 40 s on 4 vCPUs (AMD EPYC).", "Together these used 46 vCPU-minutes."]}}